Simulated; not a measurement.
{"subject": "Segregation of Os to the coincidence interface of Cu(111) with β-Si3N4(0001)", "series": ["Guests at the coincidence interface of Cu(111) with β-Si3N4(0001), in which the guest changes", "Os at the interfaces of Cu (fcc), in which the other material or the faces that meet changes"], "method": "Plane-wave PAW r²SCAN, at a cutoff of 540 eV, with no spin–orbit coupling, zero-point energy or entropy. The periodic cell has 116 sites and one guest for every 0.50 nm² of the interface, 7.6 Å from its images. Its size is fixed, and its second interface, whose atoms are held, is 14.0 Å away across the Cu. The learned potential PET-MAD proposed forms at the interface from 20 starts. r²SCAN relaxed 6 of those forms, mostly the likeliest to be lowest. The perfect crystal, in a cell of 108 sites, was searched likewise. The starts had the guest both on sites and in holes, and an atom that it replaces goes to the perfect crystal. A guest beside a vacancy wasn't tried, and a large one may lie lower there. Nor was it tried on the sites of the Si3N4 or inside that, where it may lie lower. Relaxations ran to 0.015 eV/Å, looser than the program's default, on 6 k-points with a Gaussian smearing of 0.25 eV. Each energy is a single point on 42 k-points, at a smearing of 0.15 eV, with a search for lower electronic states, extrapolated to no smearing. In those the program solves a few k-points and interpolates to the rest, which isn't its default, and the search's trials take a coarser mesh. The other cells' meshes are about as dense. The other methods are such single points on r²SCAN's lowest structures, scaled to their own volume of Cu: PBEsol (480 eV, lengths × 0.9964) and RPBE (480 eV, lengths × 1.0269). Neighbours are an element's atoms up to 1.25 times as far as its nearest. A segregation energy is a form's energy less that of the guest's lowest form in the perfect crystal, so a negative one means that the interface binds it. Whether the guest would dissolve or precipitate isn't tested.", "known_errors": "In our tests on 6 cases at interfaces, twice the area moved the lowest segregation energy by 0.04 eV on average (8% of the mean size, and at most 0.11 eV), and the change in the work of separation by 0.07 eV on average (8% of the mean size, and at most 0.18 eV). Harder searches on other potentials found a form over 0.05 eV lower, in the bulk or at the interface, in none of 20 random cases, and on the faces in 4 of 20. None of those tests had a compound wire or SiO2. ", "lab_check": "Too few measurements could be compared to pass or fail our segregation energies at interfaces. Against the only one, a loosely measured enthalpy at Al's interface with Al₂O₃, r²SCAN bound the guest too weakly, by 57% of the measured size.", "clean_interface": {"method": "r²SCAN", "surface_cells_of_wire_and_partner": [9, 1], "angle_between_their_shortest_lattice_vectors_deg": 0.0, "wire_strain_percent": 0, "partner_principal_strains_percent": [-0.3, -0.3], "wire_thickness_A": 14.0, "partner_thickness_A": 11.8, "wire_atoms_in_a_full_layer": 9, "wire_atoms_added_at_the_interface": -3, "wires_outer_layers": [{"atoms": 6, "spacing_from_the_partners_first_layer_A": 1.36}], "pairs_across_the_interface": {"Cu-N": {"shortest_A": 2.0, "within_2.44_A": {"pairs_per_nm2": 12.0, "mean_A": 2.01}}, "Cu-Si": {"shortest_A": 2.43, "within_2.92_A": {"pairs_per_nm2": 12.0, "mean_A": 2.51}}}, "work_of_separation_J_m2": 2.74, "parted_face": "The faces keep the interface's own arrangement or number of atoms, so they aren't both perfect.", "work_of_adhesion_against_a_perfect_face_J_m2": 2.17, "work_of_parting_one_layer_within_the_wire_J_m2": 2.68, "found_by": "learned potentials' searches over translations and the number of the wire's atoms, with the lowest forms relaxed in r²SCAN. The orientation and termination were chosen, and the interface was kept sharp."}, "in_the_perfect_crystal": [{"form": "in place of Cu", "r²SCAN": {"site_without_the_guest": {"neighbours": "12 Cu at a mean 2.53 Å", "Voronoi_volume_A3": 11.4}, "guest_to_neighbours_A": {"Cu": [2.55, 2.55, 2.56, 2.56, 2.56, 2.56, 2.56, 2.56, 2.56, 2.56, 2.56, 2.56]}, "guest_Voronoi_volume_A3": 11.8, "largest_move_of_the_host_A": 0.03, "guest_Bader_charge_e": -0.43, "guest_Hirshfeld_moment_muB": 0.0}, "PBEsol": {"guest_Hirshfeld_moment_muB": 0.0}, "RPBE": {"guest_Hirshfeld_moment_muB": 0.0}}], "at_the_interface": [{"form": "in place of Cu, 0.7 Å from the plane", "such_places_per_nm2": 6.02, "r²SCAN": {"site_without_the_guest": {"neighbours": "1 N at a mean 2.00 Å, 7 Cu at a mean 2.52 Å and 2 Si at a mean 2.69 Å", "Voronoi_volume_A3": 12.2}, "guest_to_neighbours_A": {"N": [2.04], "Si": [2.45, 2.86], "Cu": [2.46, 2.51, 2.53, 2.56, 2.56, 2.57, 2.61]}, "guest_Voronoi_volume_A3": 12.5, "largest_move_of_the_host_A": 0.12, "guest_Bader_charge_e": -0.29, "guest_Hirshfeld_moment_muB": 0.0, "segregation_energy_eV": -0.4}, "PBEsol": {"guest_Hirshfeld_moment_muB": 0.0}, "RPBE": {"guest_Hirshfeld_moment_muB": 0.0}}, {"form": "in place of Cu, 2.7 Å from the plane", "such_places_per_nm2": 6.02, "r²SCAN": {"site_without_the_guest": {"neighbours": "11 Cu at a mean 2.53 Å", "Voronoi_volume_A3": 12.3}, "guest_to_neighbours_A": {"Cu": [2.43, 2.52, 2.52, 2.56, 2.56, 2.57, 2.59, 2.6, 2.6, 2.6, 2.61]}, "guest_Voronoi_volume_A3": 12.7, "largest_move_of_the_host_A": 0.12, "guest_Bader_charge_e": -0.4, "guest_Hirshfeld_moment_muB": 0.0, "segregation_energy_eV": -0.11}}, {"form": "in place of Cu, 2.7 Å from the plane (the tightest site)", "such_places_per_nm2": 6.02, "r²SCAN": {"site_without_the_guest": {"neighbours": "12 Cu at a mean 2.53 Å", "Voronoi_volume_A3": 11.4}, "guest_to_neighbours_A": {"Cu": [2.51, 2.52, 2.53, 2.53, 2.54, 2.55, 2.55, 2.55, 2.56, 2.58, 2.58, 2.6]}, "guest_Voronoi_volume_A3": 11.7, "largest_move_of_the_host_A": 0.1, "guest_Bader_charge_e": -0.46, "guest_Hirshfeld_moment_muB": 0.0, "segregation_energy_eV": -0.05}}, {"form": "in place of Cu, 0.7 Å from the plane", "such_places_per_nm2": 6.02, "r²SCAN": {"site_without_the_guest": {"neighbours": "1 N at a mean 2.01 Å, 7 Cu at a mean 2.57 Å and 3 Si at a mean 2.94 Å", "Voronoi_volume_A3": 12.8}, "guest_to_neighbours_A": {"N": [2.11], "Cu": [2.43, 2.53, 2.55, 2.58, 2.6, 2.64, 2.72], "Si": [2.47]}, "guest_Voronoi_volume_A3": 12.9, "largest_move_of_the_host_A": 0.28, "guest_Bader_charge_e": -0.21, "guest_Hirshfeld_moment_muB": 0.0, "segregation_energy_eV": 0.26}}, {"form": "in place of Cu, 2.8 Å from the plane (the roomiest site)", "such_places_per_nm2": 6.02, "r²SCAN": {"site_without_the_guest": {"neighbours": "10 Cu at a mean 2.51 Å", "Voronoi_volume_A3": 13.0}, "guest_to_neighbours_A": {"Cu": [2.48, 2.51, 2.51, 2.52, 2.53, 2.54, 2.55, 2.56, 2.57, 2.59]}, "guest_Voronoi_volume_A3": 13.3, "largest_move_of_the_host_A": 0.13, "guest_Bader_charge_e": -0.38, "guest_Hirshfeld_moment_muB": 0.38, "segregation_energy_eV": 0.52}}, {"form": "interstitial, 1.1 Å from the plane", "such_places_per_nm2": 2.01, "r²SCAN": {"nearest_site_of_the_clean_cell_A": 1.62, "guest_to_neighbours_A": {"N": [2.11], "Cu": [2.44, 2.44, 2.45, 2.7, 2.7, 2.71], "Si": [2.53, 2.53, 2.54]}, "guest_Voronoi_volume_A3": 13.1, "largest_move_of_the_host_A": 0.49, "guest_Bader_charge_e": -0.35, "guest_Hirshfeld_moment_muB": 0.0, "segregation_energy_eV": 0.91}}], "lowest_form": {"segregation_energy_eV": {"r²SCAN": -0.4, "PBEsol": -0.39, "RPBE": -0.4}, "agreement": "The methods agree on the sign. In r²SCAN, PBEsol and RPBE the interface binds the guest. They span 0.01 eV, or 3% of the largest."}, "cohesion": {"method": "The cell is parted between its two materials by 13 Å of vacuum, with a dipole correction, and relaxed. The change in the work of separation is the guest's energy on the faces less that in its lowest form at the interface (Rice and Wang's measure), so a positive one strengthens it and a negative one embrittles it. This is ideal brittle parting, with no plasticity, and it matters only as far as the guest gathers there. r²SCAN relaxed 5 of the potential's forms on the faces. Some places that would also draw an added Cu atom out of the perfect crystal aren't counted for an added guest. The two materials stay joined at the cell's second interface.", "lab_check": "This sort missed its lab check, of the sign of a guest's effect on adhesion. With the guest in the lowest form that counted on either face, r²SCAN (in some cases r²SCAN+rVV10) had the right sign in 12 of 13 cases where it lowers a measured adhesion, and in 6 of 11 where it raises one (3 of 11 before we found values on oxides' faces unsound, and stopped counting them). With the guest kept on the wire's face those were 9 of 13 and 9 of 11. Most of the measurements are loose, and a bare face can be far more reactive than a real one.", "doubts": ["Some of these results are doubtful; see the notes after them."], "with_the_guest_on_the_face_of_the_wire": {"form": "in place of Cu, 1.9 Å beneath the outermost plane of the face of Cu", "r²SCAN": {"site_without_the_guest": {"neighbours": "12 Cu at a mean 2.51 Å", "Voronoi_volume_A3": 11.2}, "guest_to_neighbours_A": {"Cu": [2.49, 2.49, 2.49, 2.54, 2.54, 2.56, 2.56, 2.56, 2.57, 2.57, 2.58, 2.59]}, "guest_Voronoi_volume_A3": 11.6, "largest_move_of_the_host_A": 0.08, "guest_Bader_charge_e": -0.42, "guest_Hirshfeld_moment_muB": 0.0, "change_in_work_function_eV": 0.0, "segregation_energy_eV": 0.09}, "PBEsol": {"guest_Hirshfeld_moment_muB": 0.0}, "RPBE": {"guest_Hirshfeld_moment_muB": 0.0}, "change_in_work_of_separation_eV_per_guest": {"r²SCAN": 0.49, "PBEsol": 0.47, "RPBE": 0.48}, "at_this_coverage": {"r²SCAN": {"J_m2": 0.16, "percent_of_the_clean_work": 5.8}}, "agreement": "The methods agree on the sign. In r²SCAN, PBEsol and RPBE it raises the work of separation of the interface. They span 0.02 eV, or 4% of the largest."}, "with_the_guest_on_the_face_of_the_other_material": {"form": "added, 0.3 Å beyond the outermost plane of the face of Si3N4", "r²SCAN": {"guest_to_neighbours_A": {"N": [2.02, 2.23, 2.3], "Si": [2.41, 2.48]}, "largest_move_of_the_host_A": 0.44, "guest_Bader_charge_e": 0.56, "guest_Hirshfeld_moment_muB": 1.73, "change_in_work_function_eV": -0.13}, "PBEsol": {"guest_Hirshfeld_moment_muB": 0.0}, "RPBE": {"guest_Hirshfeld_moment_muB": 1.73}, "at_this_coverage": {"r²SCAN": {"J_m2": 0.41, "percent_of_the_clean_work": 15.1}}}, "notes_on_the_results": {"doubts": ["The clean Cu parts more easily within itself, so this isn't where the joint would break, and its own atoms may also gain by staying on the other face.", "So its faces are metastable, and the value of a guest that disturbs them is unsure by up to about 0.7 eV.", "The bare Si3N4 is rough and soft. "]}}, "structure": {"about": "The lowest form at the interface, relaxed in r²SCAN, in Å, from the guest outwards. The interface is normal to z.", "cell": [[7.585, 0.0, 0.0], [-3.792, 6.569, 0.0], [0.0, 0.0, 25.863]], "atoms": "Os 0.00 0.00 0.00; N -0.11 1.37 1.50; Si -1.07 -1.74 1.36; Cu -1.23 0.76 -1.99; Cu 2.50 0.22 0.03; Cu 0.04 -1.51 -2.04; Cu -2.56 0.02 0.05; Cu 1.44 -2.12 0.04; Cu 1.32 0.76 -2.08; Cu -1.13 2.35 0.05; Si 1.55 1.95 1.40; Si -0.95 0.80 2.92; N -1.10 -0.91 2.92; N 0.22 -2.91 1.44; Cu -2.46 -1.44 -2.02; Cu 2.60 -1.43 -1.98; Cu 0.06 2.97 -2.04; N 2.29 1.45 2.90; N 3.71 -0.56 1.42; N -2.53 1.47 2.81; Cu -1.21 -0.70 -4.08; Cu -3.74 0.79 -2.02; Cu -2.46 2.94 -2.02; Cu 1.32 -0.72 -4.08; Cu 0.04 1.48 -4.10; Si 3.48 -2.29 1.39; Cu -3.80 2.31 0.01; N -0.11 1.25 4.36; N 2.68 -2.70 2.90; Si -3.90 0.42 2.86; Si -1.11 -1.88 4.34; Si 1.48 1.94 4.34; Cu -2.47 1.48 -4.09; Cu 0.06 -2.91 -4.11; Si -2.71 3.19 2.87; Cu 2.58 1.47 -4.11; N 0.29 -2.90 4.34; Cu 2.57 -2.90 -4.08; Cu 3.84 -0.71 -4.06; N 3.67 -0.50 4.34; Si -0.92 0.78 5.81; N -1.09 -0.94 5.81; Si 3.50 -2.22 4.34; N 5.13 -2.87 1.23; Cu 0.05 0.01 -6.14; Cu -5.02 2.92 -2.07; N 2.29 1.45 5.80; N -2.50 1.47 5.79; Cu -2.48 0.01 -6.14; Cu -1.22 -2.17 -6.14; Cu 1.32 -2.17 -6.14; Cu 2.58 0.01 -6.14; Cu -1.21 2.21 -6.16; Cu 1.31 2.21 -6.15; N 2.68 -2.68 5.80; Si -3.89 0.44 5.79; Si -2.70 3.18 5.79; Cu 5.11 -2.90 -4.07; N 5.08 -2.91 4.31; N -0.09 1.23 7.26; Cu -3.74 2.20 -6.17; Cu 3.85 -2.18 -6.14; Si -1.11 -1.88 7.26; Si 1.49 1.94 7.26; N 0.29 -2.90 7.25; N 3.68 -0.51 7.25; Cu 0.04 -1.45 -8.19; Cu -1.21 0.74 -8.20; Cu 1.31 0.75 -8.19; Si 3.50 -2.23 7.26; Cu 2.58 -1.46 -8.19; Cu -2.48 -1.47 -8.23; Cu 0.06 2.95 -8.24; Si -0.91 0.77 8.70; N -1.09 -0.94 8.72; Cu -3.75 0.73 -8.21; Cu -2.49 2.94 -8.21; N 2.30 1.45 8.71; N -2.50 1.47 8.72; N 5.09 -2.91 7.26; N 2.68 -2.68 8.72; Si -3.89 0.44 8.70; Si -2.69 3.18 8.70; Cu -5.03 2.94 -8.23; N -0.07 1.25 10.14; Cu 1.30 -0.72 -10.21; Cu 0.09 1.49 -10.25; Cu -1.23 -0.73 -10.26; Si -1.12 -1.88 10.19; Si 1.51 1.94 10.19; N 0.28 -2.90 10.14; Cu -2.49 1.47 -10.23; Cu 0.00 -2.88 -10.25; Cu 2.57 1.48 -10.26; N 3.69 -0.52 10.14; Cu 3.83 -0.77 -10.25; Cu 2.58 -2.91 -10.27; Si 3.50 -2.24 10.19; Si -0.88 0.76 11.59; N -1.09 -0.93 11.62; N 5.09 -2.91 10.23; N 2.32 1.45 11.62; N -2.49 1.47 11.59; Cu 5.10 -2.91 -10.54; Cu 0.08 0.04 -12.22; N 2.67 -2.69 11.62; Si -3.92 0.42 11.59; Si -2.69 3.22 11.59; Cu 1.25 -2.16 -12.22; Cu -1.13 2.14 -12.24; Cu 2.57 -0.05 -12.22; Cu -2.59 -0.05 -12.24; Cu -1.20 -2.09 -12.60; Cu 1.37 2.12 -12.60; Cu -3.76 2.31 -12.24; Cu 3.73 -2.21 -12.60"}, "run_times": ["relaxations with the learned potential PET-MAD, which propose the guest's sites, 3 runs (108 to 116 atoms): 113 to 285 s each on 16 vCPUs (AMD EPYC, Intel Xeon).", "r²SCAN relaxation, 13 runs (108 to 117 atoms): 102 to 1,247 s each on 8 vCPUs (AMD EPYC, AMD EPYC 9755, Intel Xeon).", "r²SCAN relaxation, 2 runs (108 to 109 atoms): 189 to 333 s each on 16 vCPUs (AMD EPYC, AMD EPYC 9755).", "r²SCAN single point, with a search for lower electronic states, in the DFT code, 3 runs (108 to 116 atoms): 31 to 49 s each on one H200.", "r²SCAN single point, with a search for lower electronic states, in the DFT code, 10 runs (108 to 117 atoms): 25 to 61 s each on one H100.", "PBEsol stresses of the perfect crystal, for its lattice, in the DFT code (1 atoms): 4 s on 16 vCPUs (AMD EPYC).", "PBEsol single point, with a search for lower electronic states, in the DFT code, 8 runs (108 to 117 atoms): 21 to 48 s each on one H100.", "RPBE stresses of the perfect crystal, for its lattice, in the DFT code (1 atoms): 5 s on 16 vCPUs (AMD EPYC).", "RPBE single point, with a search for lower electronic states, in the DFT code, 8 runs (108 to 117 atoms): 19 to 37 s each on one H100.", "r²SCAN relaxation, 5 runs (116 to 117 atoms): 17 to 35 s each on one H100."]}